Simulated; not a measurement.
{"material": "amorphous SiO₂/largely crystalline HfO₂ with an oxide layer of 50% Lu and 50% Ti", "family": "dipole layers between amorphous silica and largely crystalline hafnia", "design": {"dopant": "Lu", "codopant": "Ti", "share": 50}, "added_cations_1e14_per_cm2": {"Lu": 3.63, "Ti": 3.63}, "method": "Learned potentials made this structure. NEP89 quenched the two films, and PET-MAD relaxed them, and then, with every mass set to 25 u, melted the middle of the stack at 5000 K, held it at 3200 K for 4.5 ps, cooled it to 1400 K in 9 ps and then to 100 K, and relaxed it. r²SCAN at 500 eV (PAW, Γ point, dipole correction) then relaxed it for up to 12 steps, towards 0.12 eV/Å. Atoms tagged 0 stayed where the potentials put them, and those tagged 2 moved as one body. The undoped stacks' and crystalline oxides' values were calculated beforehand in the DFT code, with the same PAW files. A threshold shift is the vacuum step of a blank, which is the same stack with a layer of HfO₂, less this stack's.", "check_against_measurements": "This method missed its check: for six elements, differences between mean shifts were 0.32 V off, where 0.25 was allowed and predicting no change gives 0.44. That supports a large change's direction, and not its size. The other quantities are unchecked. No measured shift was compared for Lu. Measured with Ti alone, in other stacks: about +0.25 V for 1 nm of its oxide (Maeng et al., Applied Physics Letters 96, 082905, 2010).", "limits": "There is no silicon channel, gate metal or fixed charge, and the layer was put at the interface by hand. The potentials have no explicit long-range electrostatics. PET-MAD's energies favour large dipoles more than r²SCAN's do, so it probably exaggerates differences between layers. The slab's free faces can set its gap. The melt's height is fixed by an assumed volume for each oxide, which the added thickness mostly repeats.", "note": "This is one small glass. Its step scatters from glass to glass by 0.6 to 1.2 V, depending on the layer, so only the mean of many is a prediction. A state's shares are as the DFT code divides it among the atoms, and another division would give other shares.", "zero_of_the_shifts": "The blank only adds HfO₂ to HfO₂, which should shift nothing, yet its vacuum step lies 0.26 ± 0.05 V from that of the stack with no layer, for an unknown cause. So the zero of these shifts is unsure by about that much, and those from the blank were mostly more negative than the measured ones. This layer's mean shift is negative from the blank and positive from the stack with no layer, so the calculation doesn't show which way it moves a threshold.", "threshold_shift_of_all_cells_V": {"mean": -0.128, "standard_error": 0.069, "cells": 127, "mean_from_the_stack_with_no_layer": 0.135}, "r2SCAN": {"vacuum_step_hafnia_less_silica_eV": -1.6, "slab_gap_eV": 2.648, "highest_filled_state_shares": {"O": 0.94, "Si": 0.0, "Hf": 0.04, "Ti": 0.0, "Lu": 0.01}, "lowest_empty_state_shares": {"O": 0.21, "Si": 0.0, "Hf": 0.06, "Ti": 0.73, "Lu": 0.0}, "threshold_shift_V": -0.017, "largest_force_left_eV_per_angstrom": 0.099, "dopants": {"Lu": {"effective_coordination_number": 4.94, "oxygen_bond_angstrom": 2.204, "share_of_its_oxygens_on_Si": 0.35, "share_of_its_oxygens_on_Hf": 0.7}, "Ti": {"effective_coordination_number": 4.26, "oxygen_bond_angstrom": 1.864, "share_of_its_oxygens_on_Si": 0.24, "share_of_its_oxygens_on_Hf": 0.76}}, "Si_O_Si_bridges": 41, "oxygens_on_one_Si": 14, "O_O_bonds": 0}, "structure_from_the_learned_potentials": {"cell_angstrom": [10.5, 10.5, 29.0], "elements": "O O O O Si O Si O O O O O Si O O Si Si Si O Si Si O O O Si O Si O O Si O O O Si O O O O O Si Si O O Si O O O O O Si Si O O O O O O Si Si O Si O O O Si Si O O Si O O Si O O Hf Hf O O O O O O O O O Hf Hf O Hf O Hf Hf Hf Hf O O Hf O Hf O O O O O O O O Hf Hf O Hf Hf Hf O O O Hf O O O O O O Hf O Hf O O O O O O Hf Hf O O O Hf O O O O Hf Hf Ti O Lu O Lu Ti Lu O O O O O Ti O O O Lu O Ti O O O", "tags": "1011000011011110101110010000111011011111000100010111010000001110010100101121121211222112121112222122121112122222112222212112111112122121111222121111111111111111111111", "positions_angstrom": [[3.402, 7.973, 10.449], [8.443, 6.073, 7.921], [9.106, 3.762, 17.403], [5.808, 10.272, 12.165], [9.724, 2.888, 8.402], [2.887, 0.908, 8.107], [4.263, 3.494, 7.074], [10.034, 6.24, 5.911], [0.971, 9.125, 10.178], [0.886, 3.803, 18.723], [4.219, 4.968, 6.408], [10.161, 6.448, 10.29], [3.344, 1.857, 9.409], [5.021, 5.835, 10.467], [5.391, 2.891, 13.404], [7.697, 0.242, 5.932], [4.012, 3.394, 13.947], [8.454, 5.959, 6.288], [7.021, 1.739, 10.975], [0.979, 5.886, 11.117], [4.248, 2.655, 17.146], [3.634, 6.554, 8.269], [2.22, 6.694, 6.105], [9.254, 0.382, 11.859], [1.938, 1.7, 7.02], [7.77, 4.581, 5.697], [6.352, 8.117, 6.192], [4.83, 7.526, 6.047], [7.676, 5.67, 10.252], [5.952, 0.537, 10.744], [9.032, 2.927, 12.1], [3.028, 2.708, 6.318], [8.916, 8.836, 9.146], [9.048, 5.66, 9.381], [8.655, 2.882, 7.215], [9.314, 1.891, 9.638], [3.287, 3.524, 18.208], [3.849, 3.012, 15.614], [2.181, 2.124, 10.472], [8.642, 1.724, 11.118], [7.491, 9.409, 8.575], [9.236, 10.458, 5.488], [0.541, 7.594, 8.006], [3.365, 9.205, 13.814], [6.641, 9.567, 5.459], [3.904, 3.24, 8.667], [10.012, 4.357, 9.037], [6.61, 9.933, 9.788], [6.643, 8.289, 7.774], [3.646, 6.454, 9.862], [6.447, 6.125, 11.246], [4.914, 8.648, 13.813], [7.672, 0.173, 7.566], [2.623, 9.51, 12.398], [0.144, 10.117, 7.773], [0.609, 8.67, 5.605], [5.844, 3.1, 6.904], [0.024, 8.908, 8.854], [0.727, 7.261, 6.405], [7.322, 1.73, 5.38], [2.077, 8.503, 11.214], [0.737, 4.621, 12.023], [2.31, 5.607, 10.213], [1.306, 0.767, 5.848], [0.179, 10.134, 6.143], [6.218, 8.82, 12.754], [0.671, 2.4, 7.821], [8.597, 0.617, 14.9], [3.73, 6.478, 6.672], [7.495, 7.1, 5.646], [4.584, 1.104, 10.158], [7.357, 3.101, 6.286], [9.125, 3.14, 14.817], [9.845, 5.378, 19.919], [7.273, 7.068, 23.192], [5.593, 3.673, 19.574], [3.789, 8.846, 17.466], [8.421, 1.818, 23.62], [6.83, 8.832, 16.349], [8.747, 3.57, 21.807], [4.369, 1.919, 19.972], [0.764, 5.749, 14.51], [3.17, 5.314, 23.618], [0.773, 3.565, 21.614], [0.734, 8.818, 23.573], [0.088, 0.082, 18.639], [5.196, 10.082, 16.285], [8.422, 8.816, 23.62], [10.085, 4.608, 15.663], [6.021, 3.57, 21.607], [8.46, 8.146, 15.347], [1.983, 2.731, 19.883], [4.184, 7.125, 18.661], [7.273, 3.568, 23.194], [3.176, 8.822, 23.616], [5.98, 8.82, 23.561], [4.612, 8.82, 22.087], [6.241, 1.132, 15.816], [9.864, 8.819, 22.098], [3.176, 1.819, 23.616], [2.917, 5.839, 16.249], [3.492, 3.568, 21.799], [0.953, 0.405, 16.693], [1.106, 8.75, 18.421], [9.468, 9.08, 19.718], [3.497, 7.069, 21.807], [1.421, 7.226, 12.006], [4.612, 1.82, 22.087], [7.276, 0.067, 23.193], [0.732, 1.82, 23.575], [9.864, 1.819, 22.099], [2.026, 3.567, 23.197], [3.962, 10.451, 19.103], [8.516, 6.159, 15.689], [8.745, 7.071, 21.802], [5.976, 5.319, 23.564], [2.026, 7.068, 23.198], [6.023, 7.067, 21.605], [0.775, 7.071, 21.613], [2.429, 6.222, 18.853], [3.496, 0.071, 21.8], [5.591, 6.21, 17.597], [5.796, 10.36, 18.272], [2.03, 0.068, 23.198], [8.193, 6.977, 18.337], [7.306, 5.309, 17.258], [7.012, 3.938, 15.785], [7.476, 4.208, 19.166], [10.158, 2.0, 19.89], [0.728, 5.323, 23.565], [8.745, 0.734, 17.816], [8.418, 5.321, 23.617], [4.61, 5.318, 22.089], [1.926, 1.677, 15.353], [5.98, 1.821, 23.56], [4.406, 8.688, 19.953], [4.69, 5.338, 19.956], [10.108, 7.243, 18.82], [3.769, 1.091, 17.215], [8.749, 0.068, 21.807], [0.774, 0.067, 21.618], [6.024, 0.068, 21.607], [7.967, 2.034, 16.243], [9.86, 5.322, 22.093], [9.669, 0.019, 13.666], [1.988, 0.868, 19.239], [7.705, 9.285, 18.325], [3.654, 4.972, 13.729], [7.338, 3.651, 13.458], [9.434, 3.73, 19.246], [1.185, 8.838, 16.271], [6.728, 5.392, 12.628], [5.719, 2.949, 17.7], [0.652, 1.113, 13.886], [0.332, 5.986, 17.266], [2.655, 2.566, 13.543], [2.476, 6.122, 14.51], [1.21, 3.425, 16.088], [10.196, 8.91, 14.488], [2.535, 8.022, 14.595], [0.993, 2.606, 12.081], [9.566, 8.668, 17.025], [1.941, 5.046, 17.607], [3.356, 10.433, 14.899], [7.568, 8.767, 13.634], [6.328, 7.729, 11.578]]}, "structure_after_r2SCAN": {"cell_angstrom": [10.5, 10.5, 29.0], "elements": "O O O O Si O Si O O O O O Si O O Si Si Si O Si Si O O O Si O Si O O Si O O O Si O O O O O Si Si O O Si O O O O O Si Si O O O O O O Si Si O Si O O O Si Si O O Si O O Si O O Hf Hf O O O O O O O O O Hf Hf O Hf O Hf Hf Hf Hf O O Hf O Hf O O O O O O O O Hf Hf O Hf Hf Hf O O O Hf O O O O O O Hf O Hf O O O O O O Hf Hf O O O Hf O O O O Hf Hf Ti O Lu O Lu Ti Lu O O O O O Ti O O O Lu O Ti O O O", "tags": "1011000011011110101110010000111011011111000100010111010000001110010100101121121211222112121112222122121112122222112222212112111112122121111222121111111111111111111111", "positions_angstrom": [[3.383, 7.961, 10.419], [8.443, 6.073, 7.921], [8.831, 3.788, 17.201], [5.78, 10.373, 12.138], [9.724, 2.888, 8.402], [2.887, 0.908, 8.107], [4.263, 3.494, 7.074], [10.034, 6.24, 5.911], [0.945, 9.137, 10.172], [0.631, 3.795, 18.535], [4.219, 4.968, 6.408], [10.166, 6.468, 10.263], [3.309, 1.871, 9.394], [5.01, 5.836, 10.448], [5.126, 2.992, 13.15], [7.697, 0.242, 5.932], [3.772, 3.477, 13.767], [8.454, 5.959, 6.288], [6.922, 1.817, 10.834], [0.968, 5.88, 11.084], [4.056, 2.675, 16.927], [3.634, 6.554, 8.269], [2.22, 6.694, 6.105], [9.073, 0.42, 11.804], [1.938, 1.7, 7.02], [7.77, 4.581, 5.697], [6.352, 8.117, 6.192], [4.83, 7.526, 6.047], [7.67, 5.779, 10.261], [5.901, 0.564, 10.682], [8.894, 2.996, 12.005], [3.028, 2.708, 6.318], [8.912, 8.835, 9.148], [9.04, 5.672, 9.381], [8.655, 2.882, 7.215], [9.318, 1.894, 9.631], [3.124, 3.62, 17.968], [3.666, 3.111, 15.427], [2.123, 2.154, 10.416], [8.529, 1.769, 11.051], [7.491, 9.409, 8.575], [9.236, 10.458, 5.488], [0.541, 7.594, 8.006], [3.223, 9.281, 13.715], [6.641, 9.567, 5.459], [3.904, 3.24, 8.667], [10.012, 4.357, 9.037], [6.595, 9.936, 9.78], [6.643, 8.289, 7.774], [3.635, 6.44, 9.849], [6.407, 6.204, 11.226], [4.822, 8.837, 13.826], [7.672, 0.173, 7.566], [2.58, 9.577, 12.269], [0.144, 10.117, 7.773], [0.609, 8.67, 5.605], [5.844, 3.1, 6.904], [0.024, 8.908, 8.854], [0.727, 7.261, 6.405], [7.322, 1.73, 5.38], [2.058, 8.494, 11.162], [0.687, 4.624, 11.985], [2.302, 5.589, 10.198], [1.306, 0.767, 5.848], [0.179, 10.134, 6.143], [6.136, 8.918, 12.731], [0.671, 2.4, 7.821], [8.4, 0.65, 14.841], [3.73, 6.478, 6.672], [7.495, 7.1, 5.646], [4.507, 1.071, 10.137], [7.357, 3.101, 6.286], [8.844, 3.162, 14.683], [9.539, 5.426, 19.68], [6.877, 7.115, 22.916], [5.298, 3.77, 19.301], [3.384, 8.914, 17.181], [8.025, 1.865, 23.344], [6.645, 8.889, 16.196], [8.351, 3.616, 21.531], [4.006, 1.979, 19.711], [0.486, 5.875, 14.376], [2.775, 5.362, 23.342], [0.377, 3.612, 21.339], [0.338, 8.864, 23.297], [-0.246, 0.151, 18.466], [4.981, 10.086, 16.052], [8.026, 8.863, 23.345], [9.799, 4.668, 15.462], [5.626, 3.617, 21.332], [8.349, 8.215, 15.287], [1.899, 2.865, 19.638], [3.789, 7.13, 18.385], [6.878, 3.615, 22.918], [2.781, 8.869, 23.341], [5.585, 8.866, 23.286], [4.217, 8.867, 21.811], [5.956, 1.153, 15.555], [9.469, 8.866, 21.822], [2.78, 1.866, 23.34], [2.64, 5.998, 16.121], [3.096, 3.615, 21.524], [0.706, 0.505, 16.575], [0.917, 8.86, 18.353], [9.176, 9.107, 19.556], [3.101, 7.116, 21.531], [1.425, 7.217, 11.983], [4.216, 1.867, 21.811], [6.88, 0.114, 22.918], [0.336, 1.867, 23.299], [9.468, 1.866, 21.823], [1.63, 3.614, 22.921], [3.546, 10.451, 18.816], [8.293, 6.222, 15.499], [8.35, 7.118, 21.526], [5.58, 5.366, 23.288], [1.63, 7.115, 22.922], [5.627, 7.114, 21.33], [0.379, 7.118, 21.338], [2.041, 6.237, 18.691], [3.1, 0.118, 21.524], [5.3, 6.269, 17.407], [5.425, 10.34, 18.058], [1.635, 0.115, 22.923], [7.965, 7.07, 18.115], [7.047, 5.438, 17.059], [6.72, 4.011, 15.634], [7.148, 4.337, 18.91], [9.58, 2.015, 19.635], [0.333, 5.37, 23.29], [8.378, 0.73, 17.636], [8.023, 5.368, 23.341], [4.214, 5.365, 21.813], [1.712, 1.76, 15.242], [5.584, 1.868, 23.285], [3.998, 8.697, 19.669], [4.309, 5.398, 19.699], [9.901, 7.314, 18.674], [3.44, 1.166, 16.984], [8.353, 0.115, 21.532], [0.379, 0.114, 21.342], [5.628, 0.114, 21.332], [7.649, 2.079, 16.119], [9.464, 5.368, 21.817], [9.479, 0.054, 13.612], [1.639, 1.027, 19.074], [7.381, 9.32, 18.2], [3.406, 5.056, 13.591], [7.107, 3.647, 13.322], [9.149, 3.75, 19.019], [1.12, 8.961, 16.181], [6.673, 5.482, 12.614], [5.528, 2.805, 17.532], [0.45, 1.164, 13.793], [0.016, 6.012, 17.084], [2.428, 2.618, 13.419], [2.207, 6.204, 14.338], [0.981, 3.541, 15.909], [10.078, 8.975, 14.417], [2.399, 8.085, 14.447], [0.816, 2.584, 11.947], [9.423, 8.777, 16.949], [1.601, 5.086, 17.374], [3.093, 10.504, 14.771], [7.506, 8.855, 13.563], [6.187, 7.797, 11.582]]}, "run_times": ["melt and quench of 2 cells with the learned potential PET-MAD, 64 runs (166 atoms): 2,174 to 5,168 s each on 4 vCPUs (AMD EPYC, Intel Xeon).", "r²SCAN relaxation, 128 runs (166 atoms): 127 to 1,199 s each on 16 vCPUs (AMD EPYC, Intel Xeon).", "HSE06 single point, 3 runs (166 atoms): 508 to 997 s each on 16 vCPUs (AMD EPYC, Intel Xeon)."]}